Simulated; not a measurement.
{"step": "CH3C* → CH2C* + H*", "face": "Al₃Ti(110)", "about": "Part of a network of reactions for the thermal atomic layer deposition of Al3Ti on itself. The slab was cut from the crystal at rev-vdW-DF2's lattice (a = 3.833, c = 8.610 Å), and is 8.1 Å thick, with its lowest 57% of atoms held and Al outermost. In rev-vdW-DF2 it had the lowest surface energy of 23 endings of 9 low-index faces that aren't polar, each in its smallest cell, at chemical potentials midway between those of the film's equilibria with its two neighbouring solids. In rev-vdW-DF2's tests of this slab with Cl, CO and an adatom, a finer k-mesh than the energies' moved an energy of adsorption by up to 0.03 eV (1.9%), a wider cell (where the site was the same) by 0.007 eV (0.5%), and more held layers by 0.07 eV (4.5%), where the percentages are of those energies' mean size.", "method": "Plane-wave PAW DFT in our DFT code. rev-vdW-DF2 made the structures and vibrations, from starts that learned potentials proposed, and r²SCAN+rVV10, optB88-vdW and RPBE are single points on those structures. optB88-vdW is close kin to rev-vdW-DF2, so their agreement shows little, and RPBE has no dispersion, so it binds large fragments too weakly. A star marks what is adsorbed. Each fragment is alone in its cell on a clean face, where a film that grows is crowded and rough. Energies are electronic, with no zero-point energy unless they say so. The slab is Al66Ti18, with its lowest 48 atoms held, in a cell of 1.40 nm² by 25 Å, with a dipole correction. Its k-mesh is 2×2 shifted for structures and 3×3 shifted for energies, which are extrapolated from a Gaussian smearing of 0.2 eV. Each energy had a search for lower electronic states. rev-vdW-DF2's also tested for a magnet, and the other methods have spin only where it found one. Wavenumbers are with the slab held still, so by the reduced mass the stretch of a bond to one of its atoms is too low, by up to about half where that atom is much the lighter. Reactants and products are each at their lowest found, and apart, from runs that aren't among those timed here. Atoms count as bonded within 1.22 times the sum of their covalent radii plus 0.1 Å, and hollows of different stacking aren't told apart.", "search": "The learned potential PET-MAD began 18 scans and 40 guesses with the bonds half made, and refined the lowest, which it also tried at 24 other places. Another learned potential climbed from 32 copies of the lowest tops. DFT tried 1 of the lowest paths, and a lower one may exist. Moves between sites and conformers are taken to be faster than the step. One calculator jumped between all these structures, which is the likely cause of any warning on its trajectory's energy.", "known_errors": ["Against 15 barriers of small molecules on Ru, Rh, Ir and NiAl, derived from measurements (three are those of functionals that match molecular beams, one of them RPBE), the mean absolute error was 0.41 eV (46% of the mean size) in rev-vdW-DF2, 0.50 (55%) in r²SCAN+rVV10, 0.35 (39%) in optB88-vdW and 0.16 (18%) in RPBE. On average rev-vdW-DF2 put the 7 from the gas 0.56 eV (77%) too low, the 5 splittings on the surface 0.29 eV (31%) too low and the 3 recombinations 0.28 eV (22%) too high. In rev-vdW-DF2, 29 differences between them of over 0.2 eV (0.87 on average) were 58% off, and 86% had the right sign. So rev-vdW-DF2 missed our pass mark (0.2 eV and 25%, with differences under 50% off and 85% right in sign). RPBE met it. Trends between faces are barely tested. No measured case had a halogen, a precursor or a large ligand, or was on Mo or a silicide.", "A random 162 steps were searched again on PET-MAD alone, about three times as hard and from another seed. In rev-vdW-DF2 its top was over 0.1 eV lower (about 14% of a typical barrier) in 24, and that much higher in 11. Only 10 of the lower ones were converged saddles that lead to the products, and those were at most 0.5 eV lower.", "As a test of the program alone, VASP made r²SCAN+rVV10 single points on the same structures for 1099 steps of smaller fragments without spin. Its barriers differed from our DFT code's by a mean 0.004 eV (0.6% of their mean size), and by at most 0.03."], "outcome": "The top is a saddle that was converged on DFT's forces, with a negative curvature along its mode. DFT relaxations from its two sides gave the structures before and after it. Those could stop at 0.05 eV/Å, so either may be a shelf and no true minimum.", "top_above_the_reactants_eV": {"rev-vdW-DF2": 0.68, "r²SCAN+rVV10": 0.67, "optB88-vdW": 0.7, "RPBE": 0.85, "range": "0.18 eV, 25% of their mean size (0.03 eV without RPBE)"}, "reaction_energy_eV": {"rev-vdW-DF2": 0.25, "r²SCAN+rVV10": 0.25, "optB88-vdW": 0.28, "RPBE": 0.44, "range": "0.19 eV, 62% of their mean size (0.03 eV without RPBE)", "signs": "agree"}, "rates": {"about": "By transition-state theory, at kT/h over the highest in free energy of the top and the two sides, with no tunnelling, diffusion or count of equivalent paths. Where two fragments meet, a constant is per site, and is to be multiplied by both coverages. The adsorbate's atoms vibrate harmonically on a rigid slab, with imaginary modes and those under 50 cm⁻¹ raised to that, which understates the entropy of what is loosely bound.", "°C": [200, 300, 400], "forward": {"rev-vdW-DF2_zero_point_change_to_the_top_eV": -0.15, "rev-vdW-DF2_prefactor_over_the_top_at_300_°C_per_s": "2.5e+12", "log10_rate_constant_per_s": {"rev-vdW-DF2": [6.7, 7.7, 8.5], "r²SCAN+rVV10": [6.8, 7.8, 8.5], "optB88-vdW": [6.5, 7.6, 8.3], "RPBE": [4.9, 6.2, 7.2], "range": [1.9, 1.6, 1.3], "range_without_RPBE": [0.3, 0.2, 0.2]}}, "backward": {"rev-vdW-DF2_zero_point_change_to_the_top_eV": -0.02, "rev-vdW-DF2_prefactor_over_the_top_at_300_°C_per_s": "7.1e+12", "log10_rate_constant_per_s": {"rev-vdW-DF2": [8.4, 9.2, 9.8], "r²SCAN+rVV10": [8.5, 9.3, 9.9], "optB88-vdW": [8.5, 9.3, 9.9], "RPBE": [8.6, 9.4, 10.0], "range": [0.2, 0.2, 0.2], "range_without_RPBE": [0.1, 0.1, 0.1]}}}, "in_rev-vdW-DF2": {"apart": {"CH3C*": "C to 2 Al and 1 Ti", "CH2C*": "C to 2 Al and 1 Ti; C to 1 Ti", "H*": "H to 2 Al and 1 Ti"}, "along_the_path": {"before": {"eV_against_the_top_on_the_structures_mesh": -0.69, "parting_C2–H4_Å": 1.11, "bonded": "C to 2 Al and 1 Ti"}, "top": {"eV_against_the_top_on_the_structures_mesh": 0.0, "parting_C2–H4_Å": 1.66, "bonded": "C to 2 Al and 1 Ti; C to 1 Ti; H to 2 Al and 1 Ti"}, "after": {"eV_against_the_top_on_the_structures_mesh": -0.04, "parting_C2–H4_Å": 2.09, "bonded": "C to 2 Al and 1 Ti; H to 2 Al and 1 Ti"}}, "at_the_top": {"bonds_to_the_slab_Å": {"C1–Al(s)": [1.95, 1.95], "C1–Ti(s)": [2.26], "C2–Ti(s)": [2.59], "H4–Ti(s)": [1.91], "H4–Al(s)": [1.97, 1.97]}, "own_bonds_Å": {"C1–C2": 1.4, "C2–H3": 1.1, "C2–H5": 1.1}, "bader_charge_e": -2.35, "bader_charges_e": {"C1": -1.61, "C2": -0.1, "H3": 0.02, "H4": -0.68, "H5": 0.02}, "work_function_eV": {"clean": 4.3, "with_it": 4.13}, "d_band_centre_of_the_bonded_atoms_when_clean_eV": 1.23, "largest_move_of_a_slab_atom_Å": 0.31, "wavenumbers_cm-1": "625i 178 265 374 392 505 547 854 1026 1049 1227 1291 1439 2934 2996", "structure_Å": "C1 0.00 0.00 0.83; C2 0.00 -1.16 1.60; H3 0.92 -1.51 2.10; H4 0.00 -2.47 0.58; H5 -0.92 -1.51 2.10; Ti(s) 0.00 -1.36 -0.97; Al(s) 1.51 1.00 0.10; Al(s) -1.51 0.99 0.10; Al(s) -1.46 -3.62 -0.09; Al(s) 1.46 -3.62 -0.09"}}, "run_times": ["a search for a fragment's poses with the learned potential PET-MAD (89 atoms): 131 s on 16 vCPUs (AMD EPYC).", "a search for a step's saddles with the learned potential PET-MAD (89 atoms): 961 s on 16 vCPUs (AMD EPYC).", "rev-vdW-DF2 search for a saddle and its ends in our DFT code, with the learned potential PET-MAD choosing the steps (89 atoms): 644 s on 16 vCPUs (Intel Xeon).", "rev-vdW-DF2 relaxation of a slab in our DFT code (84 atoms): 22 s on 16 vCPUs (AMD EPYC).", "rev-vdW-DF2 single point on a slab in our DFT code, with a search for lower electronic states, 3 runs (84 to 89 atoms): 16 to 298 s each on 16 vCPUs (AMD EPYC, Intel Xeon).", "r²SCAN+rVV10 single point on a slab in our DFT code, with a search for lower electronic states, 2 runs (84 to 89 atoms): 87 to 273 s each on 16 vCPUs (AMD EPYC, Intel Xeon).", "optB88-vdW single point on a slab in our DFT code, with a search for lower electronic states, 2 runs (84 to 89 atoms): 23 to 55 s each on 16 vCPUs (AMD EPYC, Intel Xeon).", "RPBE single point on a slab in our DFT code, with a search for lower electronic states, 2 runs (84 to 89 atoms): 21 to 79 s each on 16 vCPUs (AMD EPYC, Intel Xeon).", "searches for saddles and their ends with a learned potential, and not DFT (89 atoms): 14 s on one shared H100.", "rev-vdW-DF2 force constants of an adsorbate by finite differences in our DFT code (89 atoms): 703 s on 16 vCPUs (Intel Xeon)."]}